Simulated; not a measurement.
{"formula": "C18H12N4O4", "space_group": "P-1", "property": "effective masses", "method": {"name": "r²SCAN+rVV10 without spin–orbit coupling or phonons, as the bare bands' conductivity masses, averaged over each edge's carriers at 300 K", "program": "The DFT code and BoltzTraP2 26.3.1"}, "notes": ["A carrier's mass is the harmonic mean over directions.", "The distance to the next band is the least at one k-point, among the states within 0.1 eV of the edge.", "Values are capped at 50 mₑ. A heavier mass is only rough, and the interpolation's noise can make it far too light.", "Coordinates of k are in the reciprocal axes of the conventional cell.", "The remaining notes are on the crystal's structure and ground state.", "In a crystal of molecules, the gap in r²SCAN+rVV10 was typically 35 to 45% narrower than by G₀W₀ in our tests."], "caution": "Some of these results are doubtful; see the notes after them.", "values": {"electron_mass_mₑ": 8.2, "electron_masses_by_direction_mₑ": {"at 14° from b": 6.0, "at 15° from the normal to the ab plane": 9.1, "at 5° from the normal to the bc plane": 11}, "electron_density_of_states_mass_mₑ": 7.8, "effective_density_of_conduction_states_at_300_K_per_cm3": 5.4e+20, "conduction_bottom_at": "near k = (0.17, −0.47, 0.33)", "distance_to_the_next_conduction_band_eV": 0.01, "hole_mass_mₑ": 6.2, "hole_masses_by_direction_mₑ": {"at 11° from [1−11]": 2.9, "at 22° from a": 8.6, "at 25° from [111]": "over 50"}, "hole_density_of_states_mass_mₑ": 6.8, "effective_density_of_valence_states_at_300_K_per_cm3": 4.5e+20, "valence_top_at": "zone-boundary point k = (0.5, −0.5, 0.5)", "distance_to_the_next_valence_band_eV": 0.05}, "structure": {"cell": {"a": 7.238, "b": 8.963, "c": 12.708, "alpha": 100.6, "beta": 93.98, "gamma": 116.46}, "sites": [["C", "2i", 0.1333, -0.0013, 0.2241], ["C", "2i", 0.1415, 0.9046, 0.298], ["C", "2i", 0.2005, 0.1738, 0.2619], ["C", "2i", 0.2103, 0.9779, 0.4091], ["C", "2i", 0.2156, 0.4382, 0.1998], ["C", "2i", 0.2136, 0.8719, 0.4867], ["C", "2i", 0.2263, 0.2666, 0.0794], ["C", "2i", 0.2476, 0.5383, 0.6415], ["C", "2i", 0.2614, 0.5369, 0.0188], ["C", "2i", 0.2626, 0.4764, 0.91], ["C", "2i", 0.2706, 0.2527, 0.3721], ["C", "2i", 0.2732, 0.1543, 0.4447], ["C", "2i", 0.2743, 0.6981, 0.0555], ["C", "2i", 0.2735, 0.5782, 0.8375], ["C", "2i", 0.2839, 0.7963, 0.9814], ["C", "2i", 0.2837, 0.7404, 0.8714], ["C", "2i", 0.2968, 0.8495, 0.7935], ["C", "2i", 0.3508, 0.2053, 0.6413], ["H", "2i", 0.0971, 0.8581, 0.5399], ["H", "2i", 0.0733, 0.9379, 0.1386], ["H", "2i", 0.0903, 0.7684, 0.2694], ["H", "2i", 0.1664, 0.7826, 0.7248], ["H", "2i", 0.1803, 0.7438, 0.4432], ["H", "2i", 0.2564, 0.3527, 0.8809], ["H", "2i", 0.2792, 0.7461, 0.1407], ["H", "2i", 0.294, 0.9665, 0.8337], ["H", "2i", 0.2939, 0.9219, 0.0094], ["H", "2i", 0.3209, 0.3883, 0.4024], ["H", "2i", 0.3656, 0.9287, 0.54], ["H", "2i", 0.4411, 0.8868, 0.759], ["O", "2i", 0.2021, 0.5373, 0.2717], ["O", "2i", 0.2278, 0.1625, 0.0066], ["O", "2i", 0.2249, 0.5466, 0.5512], ["O", "2i", 0.3703, 0.1941, 0.7313], ["N", "2i", 0.1973, 0.2718, 0.1888], ["N", "2i", 0.2483, 0.4343, 0.0911], ["N", "2i", 0.2757, 0.5124, 0.7298], ["N", "2i", 0.3405, 0.2383, 0.5541]], "relaxed_in": "r²SCAN+rVV10", "starting_structure": "a measured one from the Crystallography Open Database"}, "ground_state": {"method": "r²SCAN+rVV10", "program": "dft", "energy_above_hull_meV_per_atom": 252, "magnetic_order": "none"}, "notes_on_the_results": {"notes": ["Holes, whose edge lies at the zone-boundary point k = (0.5, −0.5, 0.5): 2.85 mₑ at 11° from [1−11], 8.57 at 22° from a and 69 at 25° from [111], with a harmonic mean of 6.23. Their density-of-states mass, with all bands and valleys, is 6.82 mₑ. At the edge's own wavevector, the next band lies 0.26 eV lower. Among the states within 0.1 eV of the edge, that vertical distance falls to about 0.05 eV.", "HSE06 puts the conduction bottom at zone-boundary point k = (0.5, −0.5, 0), so the electrons' masses may differ from these.", "The remaining notes are on the crystal's structure and ground state.", "Its volume ends 7% smaller than in the measured structure from which it began. The calculation leaves out thermal and zero-point expansion."], "on_the_method": {"known_error": "We have no test on crystals of molecules or on bands as narrow as its electrons' and holes', whose masses depend strongly on the functional, and whose real carriers often hop as small polarons."}}, "run_times": {"this_property": ["r²SCAN+rVV10 single point with band energies, 6 runs (76 atoms, 18 k-points): from 18 s (bands at 1 k-point) to 1.8 min (bands at 287 k-points) on 16 vCPUs, summing to 6.5 min.", "BoltzTraP2, band interpolation and Boltzmann transport (76 atoms, 9 bands, 448 irreducible k-points): 4 s on 4 vCPUs (AMD EPYC).", "Together these used 1.7 vCPU-hours."]}}